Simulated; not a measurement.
{"conductor": "Cu (fcc)", "grain_boundary": "asymmetric 52.2° boundary (3 -4 0)/(2 -11 10) (Σ75)", "guest": "C", "series": ["One C atom in each repeat of the asymmetric 52.2° boundary (3 -4 0)/(2 -11 10) (Σ75) of Cu (fcc)"], "method_of_the_energies": "Plane-wave PAW DFT in our DFT code, at 0 K, without vibrations or spin–orbit coupling. The periodic cell has 251 atoms, and two boundaries about 15 Å apart, which an inversion makes alike. r²SCAN relaxed its atoms (to 0.015 eV/Å, on a coarser mesh, and without the program's test for saddles) and its third vector. The energies are single points on a mesh of 20 k-points in the whole zone, in a single layer along the normal, with a Gaussian smearing of 0.15 eV extrapolated to none, and with the search for lower electronic states on. Those in PBEsol and RPBE are on r²SCAN's structures, scaled evenly to each method's own bulk volume. The plane waves fade out smoothly around 540 eV in r²SCAN, 510 eV in PBEsol and 510 eV in RPBE. The segregation energy is the cost of moving the guest to the boundary from the perfect crystal, so a negative one favours the boundary. In the perfect crystal the guest has the lowest of 2 forms that r²SCAN relaxed, in holes that a learned potential proposed or in an atom's place. That cell is fixed, and has 144 sites and 78 k-points. Any of the host's atoms that are gained or lost count at the bulk's energy. The clean boundary has the same cutoffs and k-points.", "method_of_the_resistance": "Landauer transmission at zero bias between two semi-infinite perfect crystals, from plane-wave PAW DFT in our DFT code, in r²SCAN, PBEsol and LAK (the meta-GGA of Lebeda, Aschebrock and Kümmel), all on one structure. The junction's potential comes from a slab of 379 atoms, with about 15 Å or more of each crystal, k-points that span 38 Å or more, a Gaussian smearing of 0.1 eV and no search for lower electronic states. Each crystal's potential comes from a bulk run of its own. The plane waves fade out smoothly around 540 eV in r²SCAN, 510 eV in PBEsol and 570 eV in LAK. The conductance per area, G, is averaged over the electrons' energies at 300 K, with the atoms at rest, and is summed over 62 inequivalent k-points in r²SCAN, on a fixed mesh of 12×10. With G₁ and G₂ the perfect crystals' ballistic conductances, the specific resistance is 1/G − (1/G₁ + 1/G₂)/2, a formula that takes the arriving electrons' directions to be randomised. 1 fΩ m² is 10⁻¹⁵ Ω m². The junction is one boundary of the periodic cell, cut midway to the next on each side, and not relaxed again. The program's second, refined self-consistent run was left out.", "structure_found_by": "The clean boundary is the lowest that r²SCAN relaxed after a search on learned potentials. The learned potential PET-MAD relaxed one C atom in each of 176 of the boundary's holes, which gave 70 unlike sites that lie within 4 Å of its plane and beside a disturbed atom. This series takes that potential's three lowest, and others spread evenly over its ranks. This one was number 37 from the lowest, and r²SCAN relaxed it, with no annealing. The guests repeat with the cell.", "tests": "For three lone O and C atoms at such boundaries in Ru and Cu, finer meshes at the boundary changed the segregation energy by at most 0.025 eV (2.5%). A finer sum over k-points, with 15 Å of each crystal in place of 11, changed the added resistance by at most 3% of itself. Thicker grains weren't tested with a guest. Without one, grains about 1.7 times as thick changed the resistance by 7% in MoSi2, by 4% in Cu and by under 2% in seven other conductors. On 15 ordered grain boundaries in 11 conductors, 25 Å of each crystal in the slab changed the resistance by at most 0.5%. As a second code, SIESTA with TBtrans repeated 21 of our smaller general boundaries and faults in PBEsol, on the same structures and by the same formula. Of those, 9 had guests, and all were drawn at random. Our DFT code's whole resistance differed from SIESTA's by a median 0.9%, and by at most 19%.", "lab_check": "We found no usable measurement of what a known amount of an impurity adds to a boundary's resistance. On elemental metals' clean boundaries this method missed its lab check, as in earlier studies, since real polycrystals resisted up to several times as much. These energies haven't been compared with measurements.", "geometry": {"chosen": "At random, from the boundaries with unlike planes on the two sides that fit a small periodic cell, are turned by over 15° and lie over 10° from a symmetric one, leaving out those near Σ3 to Σ11. It stands for a general boundary, but isn't a draw from a real film's.", "lower grain": {"plane": "(3 -4 0)", "along_x": "[4 3 1]"}, "upper grain": {"plane": "(2 -11 10)", "along_x": "[5 0 -1]"}, "disorientation_deg": 52.2, "that_smallest_equivalent_rotation's_axis_from_the_boundary's_normal_deg": 90, "sigma": 75, "largest_strain_of_either_grain_in_the_plane_percent": 0.0, "r²SCAN_lattice_constants_A": [3.576, 3.576, 3.576]}, "doubts": ["Some of these results are doubtful; see the notes after them."], "guests_per_nm2": 1.04, "segregation_energy_eV": {"r²SCAN": -0.52, "PBEsol": -0.52, "RPBE": -0.33}, "resistance": {"r²SCAN": {"specific_resistance_fOhm_m2": 0.278, "conductance_per_fOhm_m2": 0.882, "perfect_crystal's_ballistic_conductance_per_fOhm_m2": 1.17, "percent_of_channels_reflected": 24.5, "percent_that_must_reflect_for_want_of_a_channel_at_the_same_wavevector_of_this_cell": 3.0, "change_in_the_resistance_on_every_other_k_point_percent": -0.7}, "PBEsol": {"specific_resistance_fOhm_m2": 0.275, "conductance_per_fOhm_m2": 0.8848, "perfect_crystal's_ballistic_conductance_per_fOhm_m2": 1.17, "percent_of_channels_reflected": 24.3, "percent_that_must_reflect_for_want_of_a_channel_at_the_same_wavevector_of_this_cell": 3.0, "change_in_the_resistance_on_every_other_k_point_percent": -0.6}, "LAK": {"specific_resistance_fOhm_m2": 0.287, "conductance_per_fOhm_m2": 0.874, "perfect_crystal's_ballistic_conductance_per_fOhm_m2": 1.17, "percent_of_channels_reflected": 25.1, "percent_that_must_reflect_for_want_of_a_channel_at_the_same_wavevector_of_this_cell": 3.0, "change_in_the_resistance_on_every_other_k_point_percent": -0.9}}, "its_range_across_methods_as_percent_of_their_mean": 4.3, "resistivity_that_one_such_boundary_across_a_line_every_10_nm_would_add_uOhm_cm": {"r²SCAN": 2.78, "PBEsol": 2.75, "LAK": 2.87}, "the_clean_boundary": {"r²SCAN_energy_J_m2": 0.93, "specific_resistance_fOhm_m2": {"r²SCAN": 0.196, "PBEsol": 0.195, "LAK": 0.202}}, "added_resistance": {"fOhm_m2": {"r²SCAN": 0.082, "PBEsol": 0.08, "LAK": 0.085}, "as_percent_of_the_clean": {"r²SCAN": 41.8, "PBEsol": 40.8, "LAK": 42.1}, "agreement": "Every method has the resistance rise.", "fOhm_m2_on_every_other_k_point": {"r²SCAN": 0.077, "PBEsol": 0.075, "LAK": 0.081}}, "the_boundary": {"about": "In r²SCAN, against the perfect crystal with as many atoms. An atom is disturbed if its dozen or so nearest neighbours lie, as a root mean square, over 0.25 Å from their places on either side. Those counts, the distances and the holes are of the host's atoms alone. A guest's neighbours reach to 1.25 times its shortest bond to another element, allowing for the atoms' sizes.", "guests": [{"height_over_the_boundary's_plane_A": 1.5, "neighbours_A": [["Cu", 1.98], ["Cu", 1.98], ["Cu", 1.99], ["Cu", 2.0], ["Cu", 2.0], ["Cu", 2.01]], "Voronoi_volume_A3": 8.1, "Bader_charge_e": -0.97}], "the_guest_in_the_bulk": {"sort": "an added atom", "neighbours_A": [["Cu", 1.9], ["Cu", 1.91], ["Cu", 1.91], ["Cu", 1.91], ["Cu", 1.91], ["Cu", 1.91]], "Voronoi_volume_A3": 6.9, "Bader_charge_e": -1.01}, "farthest_that_a_host_atom_moved_A": 1.15, "with_the_guests": {"repeat's_area_A2": 95.9, "excess_volume_A3_per_A2": 0.27, "disturbed_atoms_per_nm2": 39.6, "thickness_of_their_layer_A": 6.2, "change_in_pairs_within_3.05_A_per_nm2": {"Cu–Cu": -17.7}, "shortest_distances_A": {"Cu–Cu": {"here": 2.29, "in_the_bulk": 2.53}}, "roomiest_hole's_distance_to_its_atoms_A": {"here": 2.05, "in_the_bulk": 1.79}}, "clean": {"repeat's_area_A2": 95.9, "excess_volume_A3_per_A2": 0.21, "disturbed_atoms_per_nm2": 38.6, "thickness_of_their_layer_A": 5.9, "change_in_pairs_within_3.05_A_per_nm2": {"Cu–Cu": -10.4}, "shortest_distances_A": {"Cu–Cu": {"here": 2.29, "in_the_bulk": 2.53}}, "roomiest_hole's_distance_to_its_atoms_A": {"here": 2.0, "in_the_bulk": 1.79}}}, "structure": {"repeat_in_the_plane_A": [[9.1162, 0.0, 0.0], [2.1037, 10.5187, 0.0]], "lower_crystal": {"fills_the_heights_below_A": -0.179, "vectors_A": [[0.7012, 3.5062, 0.0], [-8.415, 3.5062, 0.0], [-2.4544, 0.4909, 0.3576]], "atoms_A": [["Cu", 9.817, 3.506, 0.0]]}, "atoms_between_A": [["Cu", 0.699, 3.503, -0.001], ["Cu", 0.0, 0.0, 0.0], ["Cu", 1.405, 7.016, 0.001], ["Cu", 7.367, 3.998, 0.363], ["Cu", 8.067, 7.501, 0.364], ["Cu", 6.665, 0.492, 0.371], ["Cu", 4.201, 0.983, 0.703], ["Cu", 5.607, 7.993, 0.707], ["Cu", 4.907, 4.493, 0.711], ["Cu", 1.747, 1.472, 1.063], ["Cu", 3.15, 8.487, 1.066], ["Cu", 2.451, 4.983, 1.067], ["Cu", 9.121, 5.475, 1.432], ["Cu", 8.414, 1.963, 1.447], ["Cu", 9.814, 8.976, 1.449], ["Cu", 5.958, 2.463, 1.778], ["Cu", 7.358, 9.463, 1.784], ["Cu", 6.664, 5.964, 1.787], ["Cu", 4.893, 9.953, 2.131], ["Cu", 4.198, 6.457, 2.134], ["Cu", 3.5, 2.958, 2.136], ["Cu", 1.049, 3.441, 2.501], ["Cu", 2.442, 10.447, 2.509], ["Cu", 1.748, 6.951, 2.516], ["Cu", 7.719, 3.94, 2.858], ["Cu", 8.414, 7.431, 2.875], ["Cu", 7.005, 0.417, 2.881], ["Cu", 4.541, 0.916, 3.17], ["Cu", 5.946, 7.92, 3.197], ["Cu", 5.255, 4.439, 3.211], ["Cu", 2.094, 1.408, 3.564], ["Cu", 2.797, 4.929, 3.571], ["Cu", 3.483, 8.412, 3.58], ["Cu", 9.471, 5.413, 3.945], ["Cu", 8.755, 1.897, 3.956], ["Cu", 10.155, 8.9, 3.98], ["Cu", 6.304, 2.41, 4.248], ["Cu", 7.7, 9.375, 4.27], ["Cu", 7.01, 5.901, 4.297], ["Cu", 5.227, 9.872, 4.618], ["Cu", 3.85, 2.907, 4.635], ["Cu", 4.54, 6.398, 4.639], ["Cu", 1.393, 3.382, 4.988], ["Cu", 2.779, 10.381, 5.003], ["Cu", 2.086, 6.887, 5.059], ["Cu", 8.068, 3.89, 5.354], ["Cu", 8.765, 7.34, 5.404], ["Cu", 7.353, 0.336, 5.404], ["Cu", 4.876, 0.84, 5.577], ["Cu", 6.277, 7.838, 5.686], ["Cu", 5.607, 4.398, 5.729], ["Cu", 2.465, 1.341, 6.047], ["Cu", 3.145, 4.881, 6.06], ["Cu", 3.814, 8.341, 6.107], ["Cu", 9.113, 1.845, 6.48], ["Cu", 9.802, 5.344, 6.491], ["Cu", 10.49, 8.829, 6.551], ["Cu", 6.648, 2.341, 6.672], ["Cu", 8.049, 9.251, 6.749], ["Cu", 7.351, 5.836, 6.842], ["Cu", 5.561, 9.783, 7.118], ["Cu", 4.241, 2.863, 7.15], ["Cu", 4.822, 6.353, 7.172], ["Cu", 1.79, 3.311, 7.416], ["Cu", 3.131, 10.346, 7.431], ["Cu", 2.385, 6.849, 7.649], ["Cu", 8.293, 3.741, 7.849], ["Cu", 5.253, 0.714, 7.886], ["Cu", 7.752, 0.302, 7.962], ["Cu", 9.089, 7.273, 8.044], ["Cu", 6.551, 7.777, 8.147], ["Cu", 5.892, 4.405, 8.309], ["Cu", 2.905, 1.261, 8.513], ["Cu", 3.352, 4.816, 8.553], ["Cu", 4.103, 8.383, 8.713], ["Cu", 9.956, 5.037, 8.983], ["Cu", 6.664, 2.201, 9.083], ["Cu", 8.253, 9.266, 9.233], ["Cu", 10.729, 8.809, 9.236], ["Cu", 0.742, 2.27, 9.26], ["Cu", 7.66, 5.816, 9.439], ["Cu", 4.852, 6.337, 9.688], ["Cu", 4.406, 2.967, 9.732], ["Cu", 3.336, 10.424, 9.745], ["Cu", 4.832, 0.608, 10.138], ["Cu", 2.229, 6.586, 10.177], ["Cu", 8.116, 3.593, 10.324], ["Cu", 8.246, 0.876, 10.418], ["Cu", 6.678, 7.747, 10.503], ["Cu", 2.335, 4.023, 10.645], ["Cu", 5.253, 9.645, 10.913], ["Cu", 2.678, 1.6, 10.931], ["Cu", 5.945, 4.53, 11.0], ["Cu", 9.181, 7.676, 11.034], ["Cu", 6.265, 2.142, 11.45], ["Cu", 8.666, 10.11, 11.46], ["Cu", 9.468, 5.226, 11.498], ["C", 5.572, 6.418, 11.53], ["Cu", 3.356, 8.268, 11.534], ["Cu", 0.621, 2.635, 11.839], ["Cu", 3.776, 5.662, 11.932], ["Cu", 0.986, 0.187, 12.034], ["Cu", 4.119, 3.188, 12.261], ["Cu", 7.373, 6.219, 12.375], ["Cu", 4.472, 0.735, 12.496], ["Cu", 7.002, 8.806, 12.533], ["Cu", 10.464, 9.211, 12.766], ["Cu", 7.681, 3.741, 12.766], ["Cu", 1.73, 6.76, 12.811], ["Cu", 8.003, 1.217, 12.89], ["Cu", 2.03, 4.253, 13.159], ["Cu", 5.186, 7.277, 13.276], ["Cu", 4.85, 9.762, 13.381], ["Cu", 2.38, 1.778, 13.433], ["Cu", 5.551, 4.756, 13.61], ["Cu", 8.771, 7.75, 13.812], ["Cu", 5.886, 2.301, 13.889], ["Cu", 8.381, 10.304, 13.904], ["Cu", 9.08, 5.291, 14.065], ["Cu", 3.101, 8.289, 14.263], ["Cu", 9.41, 2.806, 14.368], ["Cu", 0.639, 0.297, 14.41], ["Cu", 3.444, 5.799, 14.495], ["Cu", 3.778, 3.331, 14.797], ["Cu", 6.608, 8.799, 14.886], ["Cu", 4.137, 0.834, 14.93], ["Cu", 6.97, 6.31, 14.942]], "upper_crystal": {"fills_the_heights_above_A": 15.108, "vectors_A": [[9.1162, 0.0, 0.0], [2.1037, 10.5187, 0.0], [0.3506, -2.5011, 0.1192]], "atoms_A": [["Cu", 6.958, 6.325, 15.049]]}}, "notes_on_the_results": {"doubts": ["Atoms in the middle between the two boundaries lie up to 0.2 Å from the crystal's sites, so the junction is strained where it meets the perfect crystals, and a longer cell may give other values.", "In r²SCAN and LAK: a crystal's potential in the slab strays from its bulk's by over 0.15 eV somewhere, so the slab may be too short."]}, "run_times": ["relaxations of the guest in the boundary's holes, on the learned potential PET-MAD (251 atoms): 736 s on 32 vCPUs (Intel Xeon).", "r²SCAN relaxation of the boundary with its guest, in our DFT code (251 atoms): 23 s on one H200.", "r²SCAN single points of the grains' perfect crystals, in our DFT code, 2 runs (1 atoms): 8 to 14 s each on one H200.", "r²SCAN relaxation of the clean boundary, in our DFT code (249 atoms): 11 s on one H200.", "relaxations of the guest in the perfect crystal's holes, on the learned potential PET-MAD (145 atoms): 98 s on 32 vCPUs (AMD EPYC).", "r²SCAN relaxation of the guest in the perfect crystal, in our DFT code, 2 runs (144 to 145 atoms): 13 to 19 s each on one H200.", "r²SCAN single point of the perfect supercell, in our DFT code (144 atoms): 45 s on 16 vCPUs (AMD EPYC).", "r²SCAN single point of the guest in the perfect crystal, in our DFT code (145 atoms): 86 s on one H200.", "r²SCAN single point of the perfect supercell, in our DFT code (144 atoms): 127 s on one H200.", "PBEsol relaxation of the bulk, in our DFT code (1 atoms): 6 s on 16 vCPUs (AMD EPYC).", "PBEsol single point of the guest in the perfect crystal, in our DFT code (145 atoms): 51 s on one H200.", "PBEsol single point of the perfect supercell, in our DFT code (144 atoms): 35 s on one H200.", "RPBE relaxation of the bulk, in our DFT code (1 atoms): 6 s on 16 vCPUs (AMD EPYC).", "RPBE single point of the guest in the perfect crystal, in our DFT code (145 atoms): 93 s on one H200.", "RPBE single point of the perfect supercell, in our DFT code (144 atoms): 41 s on one H200.", "r²SCAN single point of the bicrystal with its guests, in our DFT code (251 atoms): 127 s on one H200.", "PBEsol single point of the bicrystal with its guests, in our DFT code (251 atoms): 41 s on one H200.", "PBEsol single points of the grains' perfect crystals, in our DFT code (1 atoms): 14 s on one H200.", "RPBE single point of the bicrystal with its guests, in our DFT code (251 atoms): 60 s on one H200.", "RPBE single points of the grains' perfect crystals, in our DFT code (1 atoms): 12 s on one H200.", "r²SCAN single point of the bicrystal, in our DFT code (249 atoms): 128 s on one H200.", "PBEsol single point of the bicrystal, in our DFT code (249 atoms): 43 s on one H200.", "RPBE single point of the bicrystal, in our DFT code (249 atoms): 45 s on one H200.", "r²SCAN transmission in our DFT code, 2 runs (378 to 379 atoms): 236 to 247 s each on one H200.", "PBEsol transmission in our DFT code, 2 runs (378 to 379 atoms): 224 to 226 s each on one H200.", "LAK transmission in our DFT code, 2 runs (378 to 379 atoms): 262 to 264 s each on one H200.", "r²SCAN relaxation of the boundary with its guests taken out again, in our DFT code (249 atoms): 28 s on one H200."]}